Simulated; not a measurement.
{"formula": "KCuPuBr5", "space_group": "C2/c", "property": "relaxed structure and formation energy", "method": {"name": "r²SCAN+U (U = 1 eV on Pu)", "program": "dft", "known_error": "On 18 oxides and halides of Np and Pu in our tests, each left out of the fit of its elements' energies, it missed measured formation enthalpies by 0.04 eV per atom on average, but, partly against estimated enthalpies, it put some halides 0.05 to 0.27 too low."}, "notes": ["A learned potential took the relaxation's first steps, and DFT finished it. No distortion of lower symmetry was looked for, except any that an order of spins or orbitals brings, so the crystal may be unstable against one.", "The values with spin–orbit coupling rest on a further run, with no atom moved and the spins started along c. All the others leave it out.", "The hull is built from a list of measured and predicted phases of these elements, in the same method. Most of those were relaxed by a learned potential and then loosely by DFT, which in a few left the potential's cell as it was.", "The energies of the metals with a U, and of O₂, F₂ and Cl₂, each have a shift that is fitted to measured formation enthalpies.", "The density takes Pu's mass number as 244.", "A label such as Br1 counts that element's sites, in the structure's order.", "The formation energy is relative to bcc K, fcc Cu, Pu's fitted energy and solid Br₂.", "Our list of phases has no other structure of this formula, so none was compared.", "r²SCAN binds monovalent Cu in halides too weakly against divalent Cu and the metal, by 0.3 to 0.5 eV for each Cu atom in our tests against measurement. So it makes the real CuCl, CuBr and CuI unstable, and halides with less Cu too stable.", "The moments on plutonium are the spins alone, without the orbital moment, which opposes the spin and is usually as large or larger. The real moments on plutonium, and their order, may be quite different, or they may vanish. With five 5f electrons plutonium's real moment is about 1 μB at most, and with six it is zero, so a larger spin here doesn't mean a larger real moment.", "Plutonium has no stable isotope, so this crystal is radioactive.", "The formation energy isn't corrected for spin–orbit coupling.", "In our tests on NpO₂ and PuO₂, the gap in r²SCAN+U was 0.9 to 1.4 eV too narrow (against the measured gaps in McCleskey et al., J. Appl. Phys. 113, 013515, 2013).", "r²SCAN+U can choose the wrong magnetic order, or give one to a crystal that really has none."], "caution": "Some of these results are doubtful; see the notes after them.", "structure": {"cell": {"a": 9.253, "b": 12.319, "c": 10.527, "beta": 113.19}, "sites": [["K", "4e", 0, 0.3648, 0.25], ["Cu", "4e", 0, 0.6915, 0.25], ["Pu", "4a", 0, 0, 0], ["Br", "4e", 0, 0.0986, 0.25], ["Br", "8f", 0.1273, 0.205, 0.6263], ["Br", "8f", 0.1835, 0.4249, 0.936]], "relaxed_in": "r²SCAN+U (U = 1 eV on Pu)", "before_relaxation": {"source": "a calculated one from the Alexandria database", "space_group": "C2/c", "cell": {"a": 9.377, "b": 12.476, "c": 10.652, "beta": 113.66}, "sites": [["K", "4e", 0, 0.3565, 0.25], ["Cu", "4e", 0, 0.6901, 0.25], ["Pu", "4a", 0, 0, 0], ["Br", "4e", 0, 0.0902, 0.25], ["Br", "8f", 0.1194, 0.206, 0.6218], ["Br", "8f", 0.1836, 0.43, 0.9295]]}}, "values": {"formation_energy_eV_per_atom": -1.563, "energy_above_hull_meV_per_atom": 46, "band_gap_eV": 1.01, "gap_is_direct": false, "least_direct_gap_eV": 1.03, "density_g_per_cm3": 4.49, "volume_Å3_per_atom": 34.47, "magnetic_order": "ferromagnetic", "kind_of_order_is_decided_in_this_method": false, "net_moment_μB_per_formula_unit": 5.0, "band_gap_with_spin_orbit_eV": 1.13, "dimensions_of_bonding": 3, "is_polar": false, "nearest_neighbours_Å": {"Cu–Br": 2.43, "Pu–Br": 2.88, "K–Br": 3.28}, "neighbours": {"K": "5 Br (1 at 3.28 and 4 at 3.29 Å)", "Cu": "4 Br (2 at 2.43 and 2 at 2.48 Å) [CuBr₄ tetrahedron, angles 102 to 117°]", "Pu": "6 Br (2 at 2.88, 2 at 2.89 and 2 at 2.90 Å) [PuBr₆ octahedron, angles 85 to 95°]", "Br1": "2 Pu at 2.90 Å (130° apart) and 1 K at 3.28 Å", "Br2": "1 Cu at 2.43 Å, 1 Pu at 2.88 Å and 1 K at 3.29 Å", "Br3": "1 Cu at 2.48 Å, 1 Pu at 2.89 Å and 1 K at 3.29 Å"}, "lowest_mixture_of_other_formulas": [{"formula": "K2PuBr5", "space_group": "Pnma", "share_of_atoms": 0.5, "formation_energy_eV_per_atom": -2.038, "structure_is_by_analogy": true}, {"formula": "PuBr3", "space_group": "C2/m", "share_of_atoms": 0.25, "formation_energy_eV_per_atom": -1.983, "structure_is_from": "the Materials Project"}, {"formula": "Cu3Br4", "space_group": "P-43m", "share_of_atoms": 0.219, "formation_energy_eV_per_atom": -0.432, "structure_is_from": "OQMD"}, {"formula": "Cu", "share_of_atoms": 0.031}], "energy_above_that_mixture_meV_per_atom": 46}, "notes_on_the_results": {"notes": ["Through its 4 Br, Cu shares corners with 4 Pu. Through its 6 Br, Pu shares corners with 4 Cu and 2 Pu (Pu–Br–Pu 130°). That count leaves out K.", "The magnetic order is undecided, since the lowest states are too close to rank with confidence.", "Occupations of the f shells' natural orbitals, out of 1 for each spin, with U = 1 eV on Pu: Pu, majority 1.00 × 2, 0.99 × 3, 0.09 × 2 and minority 0.04 × 2, 0.03, 0.01 × 3, 0.00. These 5f orbitals are found without spin–orbit coupling, which would mix them, so the real states are combinations of them.", "The electrons with a U may settle in several states, and this is the lowest that a search found in this cell.", "The band gap is indirect, from Γ to the zone-boundary point k = (0, 1, 0). Both edges of the gap belong to the majority spin. The least direct gap within one spin lies at Γ. Here k is in the reciprocal axes of the conventional cell."]}, "run_times": {"relaxation_and_ground_state": ["The learned potential PET-OMat, first guess at the structure, which DFT may not use (16 atoms): 9 s on 4 vCPUs (AMD EPYC).", "r²SCAN+U single point, 9 runs (16 atoms, spin-polarised): from 33 s (12 k-points, light settings) to 7.4 min (3×3×3 k-mesh) on 4 vCPUs (Intel Xeon), summing to 19 min.", "r²SCAN+U single point, 11 runs (spin-polarised): from 15 s (16 atoms, 3×3×3 k-mesh, light settings) to 8.0 min (32 atoms, 48 k-points) on 16 vCPUs, summing to 26 min.", "r²SCAN+U search for the lowest filling of the orbitals, 2 runs (16 atoms, 9 k-points, spin-polarised, light settings): 45 s to 5.7 min each on 4 vCPUs (Intel Xeon).", "r²SCAN+U relaxation (16 atoms, 3×3×3 k-mesh, spin-polarised, 8 steps): 5.5 min on 16 vCPUs (Intel Xeon).", "r²SCAN+U single point with band energies, 3 runs (16 atoms, spin-polarised): from 39 s (12 k-points, bands at 14 k-points) to 1.9 min (96 k-points, bands at 52 k-points) on 16 vCPUs (Intel Xeon), summing to 4.2 min.", "r²SCAN+U+SOC single point with band energies, 2 runs (16 atoms, 12 k-points): 4.2 min (bands at 14 k-points) and 26 min (with a search for the band edges over many further k-points) on 16 vCPUs (Intel Xeon).", "Together these used 19 vCPU-hours."]}}